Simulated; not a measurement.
{"property": "capture of carriers at a defect's level", "host": "α-Al₂O₃", "formula": "Al2O3", "space_group": "R-3c", "defect": "Ge on a site of Al next to Zn on a site of Al", "symbol": "Ge_Al–Zn_Al", "level": "(0/-1)", "series": ["Capture at the levels of Ge_Al–Zn_Al in α-Al₂O₃", "Capture at the (0/-1) level of Ge_Al in α-Al₂O₃, alone and with a neighbouring defect", "Capture at the (0/-1) level of Zn_Al in α-Al₂O₃, alone and with a neighbouring defect"], "method": "Every value is calculated by DFT, and not measured, in our plane-wave PAW DFT code. Each is under its method's name: the screened hybrid HSE06; DD-r²SCAN, which is r²SCAN with a share of 1/ε∞ = 0.322 of unscreened exact exchange; the middle-range hybrid HISS; or plain r²SCAN, whose gap is too narrow. The cell has 190 sites, on r²SCAN's lattice, with one mean-value k-point and smooth cutoffs centred on 510 eV (HSE06 and HISS) and 540 eV (DD-r²SCAN and r²SCAN). Each charge's start came from a search of many sites, shapes and spins in r²SCAN and HSE06, on an earlier build. HSE06 relaxed those starts. To find two states that a downhill path joins, one charge's structure is then given the other charge and relaxed. Each method relaxed both states at those spins, and followed each along the line through the minima, with closed shells kept unpolarised. Lower electronic states were searched for at both minima's structures, and not at the other points. The points take a looser SCF tolerance than the default, which moved a test's energy by under 0.2 meV. Where the carrier leaves its orbital on the defect, the difference of the two curves is extended as a straight line. Levels have Kumagai and Oba's correction (Phys. Rev. B 89, 195205), and count from that method's own band edges. The ions beyond the cell are added, as a second vibration that a point charge displaces, to the relaxation energies, Huang–Rhys factors, light, barriers and cross-sections. Cross-sections follow Alkauskas, Yan and Van de Walle (Phys. Rev. B 90, 075202), on each method's anharmonic curves. All take HSE06's electron–phonon coupling with the bands within 26 meV of the edge, uncorrected for the cell's charge, and a point charge's Sommerfeld factor at HSE06's harmonic mean mass. That analysis is by our own code. There is no spin–orbit coupling, dispersion term, vibrational entropy or narrowing of the gap by vibrations.", "lab_check": {"result": "This kind missed most of the marks that were set before it was compared with measurements. Only its levels passed. The figures are HSE06's, mostly for Si, Ge and GaN, and no gate oxide or silicon nitride was checked.", "levels": "Passed in HSE06 and DD-r²SCAN, and missed in the other two. 55 of 57 were found, and missed by 0.13 eV on average (10% of the gap), and by up to 0.67. DD-r²SCAN's missed by 0.13, HISS's by 0.18 and r²SCAN's by 0.28. Differences within a host missed by 0.14 eV, which is 90% of their mean size, though those over 0.2 eV had the right sign in 93% of pairs. The only three in oxides (Ga₂O₃ and ZnO) were all about 0.4 eV too shallow (34 to 71% of their depth). HSE06's gaps of GaN and AlN are 8% too narrow, and the other hybrids' 5 to 16% too wide. Oxides' gaps may be further off.", "relaxation_energies": "Missed. 20 were too large by 0.17 eV on average (53% of the measured mean), as an offset and not a factor, and the other hybrids' were larger still. In GaN about 0.07 eV of that comes from how the measured ones are defined. Changes within a host were good to 28%, and those over 0.1 eV had the right sign in 96% of pairs. Ten phonon energies were 37% too low, largely as they leave out the ions beyond the cell.", "light": "Missed. All 16 energies were too low, by 0.45 eV on average (17%; DD-r²SCAN's missed by 12% and HISS's by 11%) and by up to 1.3 in ZnO, though changes over 0.2 eV within a host all had the right sign. Ten widths in GaN were within 11% on average, but their order was unreliable.", "cross_sections": "Missed badly. 30 of 44 got a value. The 16 that release under three times their relaxation energy were off by a median factor of 10, and by up to 10⁵. The other 14 were off by a median factor of about 6,000, and by up to 10¹⁰ or more, nearly all too low, as were all 7 at attractive centres.", "barriers": "Missed. The cross-sections' own had a value for only 11, which missed by 0.02 eV on average, or as much as their size. Of the 16 classical barriers on the curves, 8 were under 0.1 eV, and the rest were 0.12 to 2.3 eV. So a high barrier or a small cross-section here doesn't show that the real capture is slow."}, "known_error": "A random sample, of 69 levels of 25 defects, was repeated in HSE06 in a cell about twice as large, at one k-point. In gaps over 2 eV the levels moved by 0.3% of the gap on average, the relaxation energies by 1.5% of their mean and the barriers by 5% of theirs. In narrower gaps those were 1.3%, 7% and 27%, the last mostly in a few cases. Cross-sections typically moved under twofold, but at worst by over 10⁵ (in Ge). By the later, fuller set of those repeats, about one in nine distances between the minima, and one in seven Huang–Rhys factors, moved by 10% or more. Searching 26 crossings in all coordinates changed their barriers by about 20% of their mean, and lowered 5 by over 0.1 eV. In a small cell, VASP's HSE06 repeated 172 sums of the two relaxation energies to 0.3% of their mean in the wider gaps, and to 0.5% in the narrower. In one more it ended in another electronic state, and was 55% higher. A barrier that rests on an extended curve is rough. Searching 61 defects again, with three times the random moves, found a lower state at 7 of their 183 stable charges (4%).", "definitions": "Q is the mass-weighted distance along the straight line from the higher charge's minimum (x = 0) to the lower's (x = 1). A charge's relaxation energy is its energy at the other's structure above its own minimum. Its phonon energy is from the cell's curvature along Q about that minimum, and its Huang–Rhys factor counts the phonons in its relaxation. A barrier on the curves is the least classical energy at which the two states meet, with the carrier at its band's edge. Tunnelling or a crossing off the line can make a real activation energy far lower, and a repulsive centre's field adds to it. Marcus's is (released − λ)²/4λ, for the mean relaxation energy λ, where the two are within twofold. A capture is inverted if it releases more than the final charge's relaxation energy. Light's energies are vertical ones, between the level and that band's edge. They're given where they lie in the gap and both charges keep the carrier on the defect, and don't show that it glows. A width is at half height, for a Gaussian. It takes one vibration along the line for all those in the cell, and so is narrower than they would give wherever soft and stiff ones both take part. A cross-section is for direct capture by many phonons alone, into one final structure, and is the coefficient over √(3kT/m), with the density-of-states mass. It leaves out capture through excited or hydrogen-like states, other vibrations, Auger capture and light, so a real one can be far larger. The carrier is taken to be in its band, though many oxides trap holes by themselves. A host's atom between the sites, with an empty site beside it, has sometimes just swung aside by about 1 Å, with its bonds whole. A small v is a vacancy.", "notes_with_values_in_HSE06_unless_they_name_another_method": ["Some of these results are doubtful; see the notes after them."], "band_gap_eV": {"HSE06": 8.11, "DD-r²SCAN": 10.15, "HISS": 9.45, "r²SCAN": 7.15}, "level_above_valence_band_eV": {"HSE06": 6.54, "DD-r²SCAN": 7.74, "HISS": 7.35, "r²SCAN": 5.69}, "distance_between_the_minima_u½Å": {"HSE06": 1.83, "DD-r²SCAN": 1.93, "HISS": 1.89, "r²SCAN": 1.85}, "longest_move_of_an_atom_Å": {"HSE06": 0.2, "DD-r²SCAN": 0.23, "HISS": 0.22, "r²SCAN": 0.21}, "part_of_each_relaxation_energy_from_ions_beyond_the_cell_eV": 0.39, "states": [{"charge": 0, "net_spin_μB": 0, "structure_in_HSE06": "One Zn lies on a 6-fold site of Al, with 6 O at 1.91 to 2.26 Å. One Ge lies on a 6-fold site of Al, with 6 O at 1.89 to 1.90 Å. Those two atoms are 2.83 Å apart.", "relaxation_energy_eV": {"HSE06": 2.06, "DD-r²SCAN": 2.29, "HISS": 2.28, "r²SCAN": 2.0}, "phonon_energy_meV": {"HSE06": 69, "DD-r²SCAN": 71, "HISS": 72, "r²SCAN": 68}, "Huang_Rhys_factor": {"HSE06": 28.0, "DD-r²SCAN": 30.0, "HISS": 30.0, "r²SCAN": 27.0}}, {"charge": -1, "net_spin_μB": 1, "structure_in_HSE06": "One Zn lies on a 6-fold site of Al, with 6 O at 1.93 to 2.22 Å. One Ge lies on a 6-fold site of Al, with 6 O at 1.99 to 2.07 Å. Those two atoms are 2.80 Å apart.", "relaxation_is_a_rough_one_from_an_extended_curve_in": "HSE06 and r²SCAN", "relaxation_energy_eV": {"HSE06": 2.01, "DD-r²SCAN": 2.25, "HISS": 2.26, "r²SCAN": 1.92}, "phonon_energy_meV": {"HSE06": 64, "DD-r²SCAN": 65, "HISS": 66, "r²SCAN": 63}, "Huang_Rhys_factor": {"HSE06": 29.0, "DD-r²SCAN": 32.0, "HISS": 32.0, "r²SCAN": 28.0}}], "electron_capture": {"reaction": "Ge_Al–Zn_Al(0) + e⁻ → Ge_Al–Zn_Al(-1)", "centre": "neutral", "energy_released_eV": {"HSE06": 1.57, "DD-r²SCAN": 2.41, "HISS": 2.1, "r²SCAN": 1.46}, "barrier_rests_on_an_extended_curve_in": "HSE06, DD-r²SCAN and r²SCAN", "barrier_on_the_curves_eV": {"HSE06": 0.03, "DD-r²SCAN": 0.0, "HISS": 0.0, "r²SCAN": 0.03}, "Marcus's_barrier_eV": {"HSE06": 0.03, "DD-r²SCAN": 0.0, "HISS": 0.0, "r²SCAN": 0.03}, "emitted_light_eV": {"DD-r²SCAN": 0.16}, "absorbed_light_that_frees_the_carrier_eV": {"HSE06": 3.63, "DD-r²SCAN": 4.7, "HISS": 4.38, "r²SCAN": 3.46}, "doubts_on_the_cross_section": "A value over 1.1e-13 cm² passes what s-wave scattering allows at 300 K, so it only shows that the capture is very fast.", "direct_multiphonon_cross_section_at_300_K_cm²": {"HSE06": 6.7e-14, "DD-r²SCAN": 1.6e-13, "HISS": 1.4e-13, "r²SCAN": 6.3e-14}, "its_range_among_the_hybrids_in_decades": 0.4, "in_HSE06": {"coupling_eV_per_u½Å": 0.23, "coupling_taken_at": "Ge_Al–Zn_Al(-1)", "Sommerfeld_factor_at_300_K": 1.0, "coefficient_at_300_K_cm³_per_s": 1.3e-06, "cross_section_cm²": {"150 K": 9.5e-14, "450 K": 5.4e-14}, "its_activation_energy_near_300_K_eV": -0.01}}, "hole_capture": {"reaction": "Ge_Al–Zn_Al(-1) + h⁺ → Ge_Al–Zn_Al(0)", "centre": "attractive", "energy_released_eV": {"HSE06": 6.54, "DD-r²SCAN": 7.74, "HISS": 7.35, "r²SCAN": 5.69}, "barrier_on_the_curves_eV": {"HSE06": "over 2.5", "DD-r²SCAN": "over 2.5", "HISS": "over 2.5", "r²SCAN": "over 2.5"}, "Marcus's_barrier_eV": {"HSE06": "over 2.5", "DD-r²SCAN": "over 2.5", "HISS": "over 2.5", "r²SCAN": 1.78}, "emitted_light_eV": {"HSE06": 4.49, "DD-r²SCAN": 5.45, "HISS": 5.07, "r²SCAN": 3.69}, "its_width_at_0_K_eV": {"HSE06": 0.87, "DD-r²SCAN": 0.9, "HISS": 0.91, "r²SCAN": 0.85}, "absorbed_light_that_frees_the_carrier_eV": {"DD-r²SCAN": 9.99}, "doubts_on_the_cross_section": "In HSE06 the capture releases over three times its relaxation energy, where one vibration gives far too little, and other routes usually take over. An attractive centre often captures much faster through its hydrogen-like states.", "direct_multiphonon_cross_section_at_300_K_cm²": {"HSE06": "under 1e-24", "DD-r²SCAN": "under 1e-24", "HISS": "under 1e-24", "r²SCAN": "under 1e-24"}, "in_HSE06": {"coupling_eV_per_u½Å": 0.065, "coupling_taken_at": "Ge_Al–Zn_Al(-1)", "Sommerfeld_factor_at_300_K": 15.0}}, "agreement_between_methods": {"the_level_lies": {"in the gap's upper half": "HSE06, DD-r²SCAN, HISS and r²SCAN"}, "the_lower_barrier_on_the_curves_is": {"the electron's": "HSE06, DD-r²SCAN, HISS and r²SCAN"}, "the_electron's_capture_is": {"not inverted": "HSE06, HISS and r²SCAN", "inverted": "DD-r²SCAN"}, "the_hole's_capture_is": {"inverted": "HSE06, DD-r²SCAN, HISS and r²SCAN"}, "range_of_λ_among_the_hybrids_as_percent_of_its_mean": 11}, "atoms_in_HSE06": {"orbital_that_takes_the_carrier": "By Löwdin's projections at x = 0.5 and one k-point, which can make like atoms differ, it has 45% on Ge1 (mostly s), 9% on O1 (mostly p), 9% on O2 (mostly p) and 9% on O3 (mostly p), and 2% on the half of the atoms that is furthest from the defect.", "bonds_and_near_distances_that_change_most_Å_from_0_to_-1": ["O1–Ge1 1.888 → 2.066", "O2–Ge1 1.888 → 2.065", "O3–Ge1 1.888 → 2.065", "O1–Al2 2.005 → 1.890", "O3–Al3 2.005 → 1.890", "Al1–O2 2.005 → 1.890"], "columns": "atom | place at x = 0, in Å from the defect's middle | move to x = 1, in Å | moments at x = 0 and 1, in μB | Bader charges likewise", "nearest_atoms": ["Zn1 | 0.00 0.00 1.42 | 0.00 0.00 -0.06 | 0.00 0.00 | 1.38 1.38", "Ge1 | 0.00 0.00 -1.42 | 0.00 0.00 -0.03 | 0.00 0.38 | 2.60 1.96", "O1 | -0.73 -1.47 -2.35 | -0.08 -0.19 -0.03 | 0.00 0.11 | -1.59 -1.63", "O2 | -0.91 1.37 -2.35 | -0.12 0.16 -0.03 | 0.00 0.11 | -1.59 -1.63", "O3 | 1.64 0.10 -2.35 | 0.20 0.03 -0.03 | 0.00 0.11 | -1.59 -1.63", "O4 | 0.76 -1.31 -0.27 | 0.01 -0.05 0.05 | 0.00 0.06 | -1.56 -1.57", "O5 | 0.75 1.31 -0.27 | 0.04 0.04 0.05 | 0.00 0.06 | -1.56 -1.57", "O6 | -1.51 0.00 -0.27 | -0.05 0.02 0.05 | 0.00 0.06 | -1.56 -1.57", "O7 | -0.80 1.63 2.01 | 0.01 0.00 0.01 | 0.00 0.00 | -1.63 -1.64", "O8 | 1.81 -0.12 2.01 | -0.01 -0.01 0.01 | 0.00 0.00 | -1.63 -1.64", "O9 | -1.01 -1.51 2.01 | 0.00 0.01 0.01 | 0.00 0.00 | -1.63 -1.64", "Al1 | -2.39 1.37 -3.70 | 0.01 0.03 0.01 | 0.00 0.01 | 2.59 2.59", "Al2 | 0.01 -2.76 -3.70 | -0.03 -0.01 0.01 | 0.00 0.01 | 2.59 2.59", "Al3 | 2.38 1.39 -3.70 | 0.02 -0.02 0.01 | 0.00 0.01 | 2.59 2.59"]}, "curves_in_HSE06": {"columns": "x | Q in u½Å | the cell's energy in eV above its own minimum, of Ge_Al–Zn_Al(0) | of Ge_Al–Zn_Al(-1). Brackets mark a point that the curve leaves out, as one charge's electrons are changing their state there or before it, and a dash one that wasn't obtained.", "points": ["-1.07 | -1.95 | 2.622 | –", "-0.80 | -1.47 | 1.419 | –", "-0.54 | -0.99 | 0.617 | (2.566)", "-0.28 | -0.51 | 0.156 | (2.035)", "0.00 | 0.00 | 0.000 | (1.517)", "0.25 | 0.46 | 0.116 | 0.922", "0.50 | 0.92 | 0.447 | 0.417", "0.75 | 1.37 | 0.968 | 0.104", "1.00 | 1.83 | 1.661 | 0.000", "1.29 | 2.36 | 2.654 | 0.136", "1.61 | 2.95 | 3.965 | 0.591", "1.95 | 3.57 | 5.545 | 1.388", "2.32 | 4.24 | 7.448 | 2.584"]}, "host_crystal": {"primitive_cell_Å": ["-4.7596 0.0000 0.0000", "2.3798 -4.1219 0.0000", "-2.3798 1.3740 4.3321"], "supercell_matrix": [[-2, -3, -1], [0, 2, -1], [3, 0, -1]], "nearest_image_Å": 12.7, "means_over_directions_in_r²SCAN": {"optical_permittivity": 3.1, "static_permittivity": 10.1, "mean_longitudinal_optical_phonon_meV": 108}, "masses_of_one_band_and_valley_in_HSE06": {"electron": {"density_of_states": 0.38, "harmonic_mean": 0.38}, "hole": {"density_of_states": 2.1, "harmonic_mean": 0.9}}}, "notes_on_the_results": {"notes_with_values_in_HSE06_unless_they_name_another_method": ["Ge_Al–Zn_Al(-1) is never the lowest charge (a negative U), by at least 0.42 eV: 0 and -2 are equal at 6.12 eV from the valence band's edge."]}, "run_times": ["HSE06 relaxation and search for lower electronic states in our DFT code, 3 runs (190 atoms): 19 to 29 s each on one H100.", "HSE06 in our DFT code: both charges' relaxations, the points of both curves, and the searches for lower electronic states (190 atoms): 142 s on one H100.", "HSE06 relaxation of the perfect supercell, and band edges in the primitive cell, in our DFT code (190 atoms): 22 s on one H200.", "HSE06 electron–phonon couplings with the band edges in our DFT code (190 atoms): 114 s on one H100.", "DD-r²SCAN in our DFT code: both charges' relaxations, the points of both curves, and the searches for lower electronic states (190 atoms): 219 s on one H100.", "DD-r²SCAN relaxation of the perfect supercell, and band edges in the primitive cell, in our DFT code (190 atoms): 14 s on one H200.", "HISS in our DFT code: both charges' relaxations, the points of both curves, and the searches for lower electronic states (190 atoms): 208 s on one H100.", "HISS relaxation of the perfect supercell, and band edges in the primitive cell, in our DFT code (190 atoms): 28 s on one H200.", "r²SCAN in our DFT code: both charges' relaxations, the points of both curves, and the searches for lower electronic states (190 atoms): 582 s on 32 vCPUs (AMD EPYC 9755).", "r²SCAN relaxation of the perfect supercell, and band edges in the primitive cell, in our DFT code (190 atoms): 12 s on 32 vCPUs (AMD EPYC)."]}